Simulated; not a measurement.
{"material": "amorphous SiO₂/largely crystalline HfO₂ with an oxide layer of Ba, at 10.9×10¹⁴ cations/cm²", "family": "thinner and thicker dipole layers between amorphous silica and largely crystalline hafnia", "design": {"dopant": "Ba", "codopant": null, "share": 50, "cations": 12}, "added_cations_1e14_per_cm2": {"Ba": 10.88}, "method": "Learned potentials made this structure. NEP89 quenched the two films, and PET-MAD relaxed them, and then, with every mass set to 25 u, melted the middle of the stack at 5000 K, held it at 3200 K for 4.5 ps, cooled it to 1400 K in 9 ps and then to 100 K, and relaxed it. r²SCAN at 500 eV (PAW, Γ point, dipole correction) then relaxed it for up to 12 steps, towards 0.12 eV/Å. Atoms tagged 0 stayed where the potentials put them, and those tagged 2 moved as one body. The undoped stacks' and crystalline oxides' values were calculated beforehand in the DFT code, with the same PAW files. A threshold shift is the vacuum step of a blank, which is the same stack with a layer of HfO₂, less this stack's. The blank's layer has as many cations as this one. What HSE06 adds to the blank is taken from a blank with eight. No cell was tested for whether bonds still join the silica to the hafnia.", "check_against_measurements": "At this dose the method failed its check. With La, Al and Y, mean shifts from the blank were 0.37 V off, where predicting no shift gives 0.29, though the three came out in the measured order. From the stack with no layer, which wasn't the check's zero, they were 0.20 V off. The measured values were interpolated or scaled from other doses, and the other elements and quantities are unchecked at this one. No measured shift was compared for Ba.", "limits": "There is no silicon channel, gate metal or fixed charge, and the layer was put at the interface by hand. The potentials have no explicit long-range electrostatics. PET-MAD's energies favour large dipoles more than r²SCAN's do, so it probably exaggerates differences between layers. The slab's free faces can set its gap. The melt's height is fixed by an assumed volume for each oxide, which the added thickness mostly repeats.", "note": "This is one small glass. Its step scatters from glass to glass by 0.6 to 1.2 V, depending on the layer, so only the mean of many is a prediction. A state's shares are as the DFT code divides it among the atoms, and another division would give other shares.", "zero_of_the_shifts": "The blank only adds HfO₂ to HfO₂, which should shift nothing, yet its vacuum step lies 0.41 ± 0.05 V from that of the stack with no layer, for an unknown cause. So the zero of these shifts is unsure by about that much, and those from the blank were mostly more negative than the measured ones.", "threshold_shift_of_all_cells_V": {"mean": -1.905, "standard_error": 0.092, "cells": 128, "mean_from_the_stack_with_no_layer": -1.495}, "r2SCAN": {"vacuum_step_hafnia_less_silica_eV": -0.213, "slab_gap_eV": 3.546, "highest_filled_state_shares": {"O": 0.92, "Si": 0.0, "Hf": 0.01, "Ba": 0.06}, "lowest_empty_state_shares": {"O": 0.65, "Si": 0.16, "Hf": 0.01, "Ba": 0.17}, "threshold_shift_V": -1.395, "largest_force_left_eV_per_angstrom": 0.066, "dopants": {"Ba": {"effective_coordination_number": 5.07, "oxygen_bond_angstrom": 2.685, "share_of_its_oxygens_on_Si": 0.42, "share_of_its_oxygens_on_Hf": 0.64}}, "Si_O_Si_bridges": 42, "oxygens_on_one_Si": 12, "O_O_bonds": 0}, "structure_from_the_learned_potentials": {"cell_angstrom": [10.5, 10.5, 32.0], "elements": "O Si O O O O Si O O O Si O O O Si O O Si O Si O Si O O O Si O Si Si O Si Si O O O O Si O O O O O Si O O O O O Si Si Si Si O O O O O O O O Si O O Si Si Si O O Si O Si O Hf O O O Hf Hf Hf O O O Hf Hf O O O Hf Hf O O Hf O O O O Hf O O Hf Hf Hf O O O O O O Hf O Hf O O O O O Hf O Hf Hf O Hf O Hf O O O O O O Hf O Hf O O O O O Hf Hf O O O O Ba O O Ba O O O O O O Ba O Ba Ba Ba Ba Ba O Ba O Ba Ba Ba O", "tags": "101011110110010110111010100010111101110000100001001010100100000101101100222222211122122112121111122112221122211121212121212121212211221212111211111111111111111111111111", "positions_angstrom": [[6.704, 9.748, 16.02], [9.276, 6.598, 9.062], [0.293, 1.213, 10.296], [2.996, 5.014, 5.345], [8.514, 1.226, 11.397], [9.63, 9.386, 11.561], [7.088, 2.792, 15.583], [8.6, 7.199, 12.911], [1.563, 6.036, 7.076], [8.639, 6.272, 10.493], [9.985, 0.518, 11.547], [9.256, 2.443, 7.63], [2.486, 1.594, 9.069], [8.316, 9.557, 13.898], [8.118, 1.306, 7.519], [5.996, 0.707, 11.109], [4.608, 3.425, 11.949], [5.619, 5.34, 8.616], [1.942, 9.107, 11.247], [3.229, 9.887, 10.764], [6.912, 5.16, 12.282], [3.418, 9.474, 7.599], [1.271, 7.638, 14.194], [8.483, 7.932, 8.544], [0.157, 0.88, 12.927], [4.455, 5.193, 6.048], [5.246, 6.572, 5.686], [1.819, 4.564, 6.412], [5.815, 9.865, 11.983], [4.248, 5.209, 7.706], [2.256, 6.655, 15.104], [1.316, 2.396, 9.852], [6.442, 2.898, 19.604], [2.732, 2.356, 13.552], [0.328, 7.123, 9.008], [7.215, 2.255, 17.115], [8.435, 8.769, 12.471], [2.053, 3.174, 11.102], [0.644, 3.569, 8.917], [4.739, 2.2, 7.762], [10.146, 8.079, 6.634], [4.772, 8.794, 7.023], [8.454, 5.779, 12.038], [6.522, 4.073, 8.097], [7.016, 1.912, 6.485], [3.622, 9.763, 9.202], [6.17, 6.789, 8.144], [6.912, 3.135, 10.722], [5.922, 2.996, 7.006], [5.887, 7.631, 6.77], [7.215, 1.57, 10.511], [8.675, 8.676, 7.118], [4.454, 9.127, 11.587], [8.685, 10.321, 7.167], [8.174, 3.93, 15.261], [0.257, 4.085, 6.309], [2.465, 3.141, 6.934], [7.044, 8.866, 11.668], [2.119, 8.528, 7.452], [7.323, 1.287, 8.933], [10.026, 3.853, 7.763], [3.101, 0.407, 6.866], [5.366, 3.873, 5.746], [5.905, 4.213, 11.349], [0.922, 7.451, 7.515], [7.062, 10.382, 14.623], [7.397, 1.487, 14.592], [9.201, 5.213, 8.163], [3.235, 2.463, 12.055], [5.344, 5.232, 10.196], [3.167, 1.871, 7.614], [7.318, 8.254, 6.28], [9.722, 2.431, 25.125], [8.368, 9.435, 26.586], [3.117, 5.931, 26.596], [8.367, 5.931, 26.587], [9.735, 5.93, 25.119], [7.066, 4.178, 26.225], [9.735, 9.432, 25.117], [9.674, 5.899, 22.973], [4.339, 2.386, 23.06], [1.641, 9.763, 22.348], [1.82, 7.681, 26.226], [7.072, 7.682, 26.217], [1.773, 4.886, 21.135], [8.309, 0.695, 24.635], [5.918, 2.433, 26.654], [2.91, 0.783, 22.581], [8.183, 7.48, 22.529], [3.059, 4.174, 24.645], [0.146, 5.964, 18.902], [1.813, 0.683, 26.233], [6.619, 5.185, 17.723], [4.203, 9.449, 22.963], [9.304, 7.692, 20.851], [5.546, 3.374, 15.615], [5.278, 9.466, 20.948], [0.665, 2.431, 26.655], [5.588, 4.179, 24.841], [0.645, 0.145, 17.594], [3.056, 4.114, 22.45], [4.483, 5.932, 25.123], [0.339, 4.179, 24.842], [5.927, 5.936, 26.645], [9.66, 9.589, 16.98], [9.57, 2.403, 23.032], [3.072, 7.683, 24.641], [5.587, 0.685, 24.841], [4.471, 2.433, 25.132], [9.267, 4.329, 20.734], [5.578, 2.26, 21.264], [3.838, 5.998, 22.948], [5.928, 9.43, 26.647], [4.089, 0.781, 20.902], [5.598, 7.683, 24.829], [1.288, 7.478, 21.414], [7.066, 0.684, 26.224], [6.722, 0.44, 21.31], [4.482, 9.433, 25.125], [0.176, 9.282, 21.041], [3.109, 2.434, 26.614], [2.954, 7.8, 22.458], [8.31, 4.172, 24.637], [8.436, 4.156, 22.516], [0.676, 5.935, 26.65], [1.929, 2.385, 22.088], [3.116, 9.434, 26.597], [7.178, 5.705, 22.282], [0.339, 0.686, 24.842], [3.058, 0.695, 24.646], [5.503, 3.412, 17.884], [3.108, 5.682, 14.115], [1.814, 4.178, 26.232], [8.359, 2.433, 26.605], [9.486, 0.414, 20.767], [0.35, 7.682, 24.832], [7.122, 2.628, 22.457], [8.322, 7.684, 24.632], [8.44, 0.829, 22.417], [0.065, 5.893, 20.835], [5.712, 9.233, 19.077], [0.675, 9.429, 26.648], [0.246, 2.043, 17.825], [1.143, 9.681, 19.298], [2.783, 3.268, 15.905], [1.244, 5.786, 16.066], [9.285, 9.426, 22.941], [4.364, 9.995, 17.095], [3.883, 4.676, 17.908], [4.344, 3.885, 20.957], [2.024, 0.225, 16.245], [3.928, 7.896, 20.745], [5.778, 10.178, 13.581], [6.597, 8.242, 21.747], [7.766, 0.158, 18.544], [4.122, 1.942, 17.816], [10.181, 3.086, 13.965], [5.79, 6.042, 20.168], [2.196, 10.092, 13.805], [2.202, 2.76, 19.474], [8.99, 4.064, 18.134], [3.299, 7.548, 16.025], [1.64, 6.57, 11.845], [3.333, 0.915, 11.46], [2.458, 6.768, 18.472], [9.644, 7.456, 15.752], [5.531, 5.991, 15.516], [9.717, 4.916, 12.424]]}, "structure_after_r2SCAN": {"cell_angstrom": [10.5, 10.5, 32.0], "elements": "O Si O O O O Si O O O Si O O O Si O O Si O Si O Si O O O Si O Si Si O Si Si O O O O Si O O O O O Si O O O O O Si Si Si Si O O O O O O O O Si O O Si Si Si O O Si O Si O Hf O O O Hf Hf Hf O O O Hf Hf O O O Hf Hf O O Hf O O O O Hf O O Hf Hf Hf O O O O O O Hf O Hf O O O O O Hf O Hf Hf O Hf O Hf O O O O O O Hf O Hf O O O O O Hf Hf O O O O Ba O O Ba O O O O O O Ba O Ba Ba Ba Ba Ba O Ba O Ba Ba Ba O", "tags": "101011110110010110111010100010111101110000100001001010100100000101101100222222211122122112121111122112221122211121212121212121212211221212111211111111111111111111111111", "positions_angstrom": [[6.81, 9.875, 16.021], [9.276, 6.598, 9.062], [0.3, 1.208, 10.278], [2.996, 5.014, 5.345], [8.552, 1.218, 11.389], [9.6, 9.358, 11.502], [7.24, 2.942, 15.537], [8.63, 7.208, 12.914], [1.563, 6.036, 7.076], [8.635, 6.279, 10.487], [10.019, 0.474, 11.532], [9.256, 2.443, 7.63], [2.486, 1.594, 9.069], [8.34, 9.618, 13.862], [8.118, 1.306, 7.519], [6.026, 0.683, 11.083], [4.627, 3.451, 11.939], [5.619, 5.34, 8.616], [1.915, 9.206, 11.233], [3.23, 9.943, 10.771], [6.959, 5.158, 12.272], [3.418, 9.474, 7.599], [1.29, 7.785, 14.211], [8.483, 7.932, 8.544], [0.214, 0.806, 12.903], [4.455, 5.193, 6.048], [5.246, 6.572, 5.686], [1.819, 4.564, 6.412], [5.819, 9.881, 12.007], [4.248, 5.209, 7.706], [2.348, 6.882, 15.123], [1.317, 2.397, 9.857], [6.68, 3.163, 19.554], [2.729, 2.446, 13.542], [0.328, 7.123, 9.008], [7.341, 2.427, 17.082], [8.434, 8.771, 12.472], [2.058, 3.193, 11.083], [0.644, 3.569, 8.917], [4.739, 2.2, 7.762], [10.146, 8.079, 6.634], [4.772, 8.794, 7.023], [8.495, 5.784, 12.046], [6.522, 4.073, 8.097], [7.016, 1.912, 6.485], [3.622, 9.763, 9.202], [6.17, 6.789, 8.144], [6.935, 3.126, 10.728], [5.922, 2.996, 7.006], [5.887, 7.631, 6.77], [7.245, 1.564, 10.52], [8.675, 8.676, 7.118], [4.431, 9.176, 11.63], [8.685, 10.321, 7.167], [8.392, 4.007, 15.207], [0.257, 4.085, 6.309], [2.465, 3.141, 6.934], [7.008, 8.827, 11.718], [2.119, 8.528, 7.452], [7.323, 1.287, 8.933], [10.026, 3.853, 7.763], [3.101, 0.407, 6.866], [5.366, 3.873, 5.746], [5.942, 4.218, 11.357], [0.922, 7.451, 7.515], [7.128, 10.49, 14.606], [7.468, 1.596, 14.56], [9.201, 5.213, 8.163], [3.247, 2.512, 12.05], [5.379, 5.233, 10.194], [3.167, 1.871, 7.614], [7.318, 8.254, 6.28], [9.999, 2.699, 25.119], [8.644, 9.703, 26.58], [3.394, 6.199, 26.589], [8.644, 6.198, 26.581], [10.012, 6.198, 25.112], [7.342, 4.446, 26.218], [10.012, 9.7, 25.111], [9.953, 6.165, 22.959], [4.629, 2.658, 23.036], [1.928, 10.028, 22.325], [2.097, 7.948, 26.219], [7.349, 7.949, 26.211], [2.032, 5.148, 21.139], [8.586, 0.963, 24.629], [6.194, 2.701, 26.647], [3.195, 1.05, 22.579], [8.456, 7.747, 22.528], [3.336, 4.441, 24.638], [0.385, 6.188, 18.903], [2.089, 0.951, 26.226], [6.88, 5.425, 17.701], [4.483, 9.715, 22.95], [9.569, 7.948, 20.838], [5.728, 3.595, 15.574], [5.547, 9.733, 20.956], [0.942, 2.699, 26.649], [5.865, 4.447, 24.834], [0.853, 0.375, 17.578], [3.34, 4.386, 22.44], [4.76, 6.199, 25.117], [0.616, 4.446, 24.836], [6.204, 6.204, 26.639], [9.888, 9.807, 16.933], [9.836, 2.664, 23.021], [3.348, 7.951, 24.635], [5.864, 0.953, 24.835], [4.747, 2.7, 25.126], [9.547, 4.559, 20.73], [5.838, 2.523, 21.226], [4.113, 6.266, 22.928], [6.205, 9.698, 26.641], [4.35, 1.04, 20.879], [5.874, 7.951, 24.823], [1.556, 7.738, 21.398], [7.342, 0.952, 26.218], [6.986, 0.712, 21.293], [4.759, 9.701, 25.119], [0.438, 9.534, 21.055], [3.385, 2.702, 26.607], [3.222, 8.072, 22.45], [8.586, 4.44, 24.63], [8.714, 4.416, 22.517], [0.952, 6.203, 26.643], [2.203, 2.65, 22.11], [3.393, 9.702, 26.591], [7.464, 5.974, 22.26], [0.616, 0.953, 24.836], [3.334, 0.963, 24.64], [5.706, 3.686, 17.84], [3.19, 5.9, 14.135], [2.091, 4.446, 26.225], [8.636, 2.701, 26.598], [9.754, 0.683, 20.764], [0.626, 7.95, 24.826], [7.392, 2.911, 22.399], [8.599, 7.951, 24.625], [8.707, 1.102, 22.407], [0.319, 6.147, 20.836], [5.968, 9.505, 19.079], [0.952, 9.696, 26.642], [0.379, 2.242, 17.844], [1.381, 9.92, 19.279], [2.933, 3.52, 15.882], [1.408, 6.028, 16.151], [9.574, 9.69, 22.922], [4.546, 10.332, 17.172], [4.166, 5.051, 17.708], [4.585, 4.146, 20.91], [2.226, 0.548, 16.232], [4.194, 8.159, 20.739], [5.819, 10.276, 13.587], [6.876, 8.516, 21.745], [8.023, 0.399, 18.561], [4.256, 2.281, 17.866], [10.298, 3.045, 13.909], [6.052, 6.311, 20.189], [2.342, 10.172, 13.878], [2.33, 3.025, 19.525], [9.183, 4.264, 18.156], [3.381, 7.868, 15.957], [1.605, 6.688, 11.927], [3.371, 0.973, 11.449], [2.671, 7.061, 18.466], [9.743, 7.58, 15.88], [5.604, 6.275, 15.602], [9.783, 4.94, 12.39]]}, "run_times": ["melt and quench of 2 cells with the learned potential PET-MAD, 64 runs (168 atoms): 2,013 to 5,289 s each on 4 vCPUs (AMD EPYC, Intel Xeon).", "r²SCAN relaxation, 127 runs (168 atoms): 137 to 1,746 s each on 16 vCPUs (AMD EPYC, Intel Xeon).", "HSE06 single point, 4 runs (168 atoms): 495 to 1,125 s each on 16 vCPUs (AMD EPYC, Intel Xeon).", "r²SCAN relaxation (168 atoms): 643 s on 16 vCPUs (AMD EPYC)."]}